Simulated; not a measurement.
{"material": "amorphous Ge₁₆Te₅₀S₃₄", "nominal_atomic_percent": {"Ge": 16.0, "S": 34.0, "Te": 50.0}, "how_its_cells_were_made": "A learned potential (a NEP) cooled 6 melts of about 100 atoms (starting temperature 1200 K) at 0.7 K/ps, under 0.3 GPa, and another, PET-MAD, annealed them. VASP, in r²SCAN+rVV10 without spin, then relaxed each glass's atoms and volume at 0 K. The melts were cooled under a load, which was chosen to bring six trial glasses near their measured densities. So fast a quench leaves more disorder than a real glass has, and the composition may really crystallise or unmix.", "caution": "Some of these results are doubtful; see the notes after them.", "cell": "Number 5 of 6. One cell's values scatter about the glass's.", "atoms_in_the_cell": {"Ge": 16, "S": 34, "Te": 50}, "structure": {"method": "A learned potential's quench, last relaxed in r²SCAN+rVV10 by our DFT code.", "cubic_cell_side_angstrom": 14.82, "positions_angstrom": {"Ge": [[4.1, 0.94, 14.8], [9.5, 0.92, 4.48], [14.61, 0.71, 5.01], [9.84, 1.02, 0.99], [13.91, 2.71, 11.25], [11.71, 0.78, 7.01], [2.41, 2.34, 6.33], [12.54, 3.95, 8.44], [10.48, 2.87, 10.93], [2.43, 4.8, 3.9], [14.47, 4.32, 5.7], [9.0, 13.48, 7.09], [11.89, 3.27, 14.01], [4.5, 3.52, 1.42], [10.29, 5.73, 2.21], [7.82, 3.31, 2.73]], "S": [[2.31, 2.6, 4.15], [12.13, 1.39, 11.05], [10.98, 1.27, 2.87], [2.73, 4.88, 1.68], [1.34, 0.39, 6.61], [13.64, 2.65, 4.47], [10.18, 2.14, 6.19], [10.39, 4.0, 8.98], [0.45, 5.81, 4.22], [5.58, 14.11, 14.28], [4.51, 3.1, 14.06], [11.31, 1.09, 14.17], [12.88, 14.24, 5.66], [0.73, 1.4, 10.6], [9.05, 13.76, 0.71], [14.07, 3.31, 13.39], [10.52, 4.34, 12.61], [0.66, 14.62, 3.15], [13.76, 4.66, 10.17], [6.1, 4.7, 2.42], [9.27, 4.55, 3.84], [1.15, 3.93, 7.31], [8.76, 1.45, 10.79], [8.86, 6.4, 0.65], [4.42, 2.43, 7.14], [4.43, 1.43, 2.14], [8.36, 2.67, 0.66], [11.35, 7.09, 3.59], [7.25, 0.05, 7.35], [13.34, 1.92, 7.97], [10.7, 14.16, 8.4], [12.74, 5.33, 6.69], [9.49, 13.54, 4.88], [7.4, 1.59, 4.08]], "Te": [[2.77, 8.93, 0.0], [1.54, 8.35, 10.56], [8.52, 10.98, 7.66], [4.29, 12.48, 8.16], [14.06, 13.34, 12.16], [9.64, 11.91, 11.13], [13.26, 10.98, 10.67], [7.02, 6.5, 10.99], [8.89, 10.26, 13.52], [1.66, 0.08, 14.26], [12.62, 8.64, 2.1], [2.0, 9.21, 3.91], [7.23, 7.44, 7.62], [2.74, 11.81, 4.43], [4.04, 0.94, 9.17], [14.26, 8.89, 5.89], [2.78, 2.8, 10.78], [11.1, 10.67, 3.27], [4.4, 5.79, 5.24], [3.12, 6.42, 7.62], [10.46, 7.53, 10.53], [5.69, 13.55, 6.04], [3.52, 12.44, 1.88], [3.01, 6.36, 11.6], [4.74, 8.64, 7.73], [7.23, 13.19, 11.23], [14.11, 12.3, 8.38], [0.75, 7.05, 14.65], [0.16, 1.38, 1.33], [4.24, 8.3, 2.31], [7.86, 7.94, 4.91], [12.35, 12.34, 14.02], [10.98, 8.55, 12.99], [5.16, 7.52, 12.9], [3.37, 11.46, 11.39], [12.42, 4.61, 1.3], [7.22, 10.6, 5.15], [5.79, 10.72, 1.72], [14.6, 8.86, 12.83], [14.24, 11.19, 0.87], [8.43, 8.69, 1.36], [7.01, 2.42, 12.13], [1.16, 10.68, 7.39], [11.73, 9.82, 6.36], [5.93, 4.07, 10.24], [3.68, 14.15, 11.78], [13.3, 12.43, 3.12], [6.79, 13.71, 1.59], [5.9, 11.04, 10.09], [12.51, 8.49, 8.89]]}}, "density": {"method": "The volume that VASP's r²SCAN+rVV10 gave after the learned potential's quench.", "known_error": "It was about 4% under the measured density in 32 chalcogenide glasses and films.", "g_per_cm3": 4.4}, "thermal_conductivity": {"method": "Calculated by the harmonic theory of Allen and Feldman, in r²SCAN+rVV10 without spin, by our plane-wave PAW DFT code. That relaxed the cell's atoms again at its volume, to 0.003 eV/Å, and found its force constants by perturbation theory, at 300 eV and Γ. They were interpolated to 4×4×4 wavevectors, with the long-ranged forces of the Born charges. A mode's diffusivity sums its couplings to the others by the heat flux, and we gave that sum's delta function a Gaussian's standard deviation of 0.41 meV, which is four spacings of the lower half of the modes. The modes have Bose–Einstein statistics, and the structure is frozen at every temperature. Anharmonicity, the long free paths of sound waves, any electrons' heat and a film's interfaces are left out.", "known_error": "It usually reads low, and it failed its check on changes. For about 35 chalcogenide glasses and films at room temperature, it gave a median of about 0.75 of the measured value, and 0.6 to 1.15 for eight in ten. Most bulk selenides read about 0.7, as did Ge₂Sb₂Te₅, the best-measured film, while one laboratory's films and two Te-rich glasses mostly read high. It followed the changes among bulk Ge–Ga–Se glasses, but among like tellurides it did worse than assuming none. Other temperatures are unchecked, and many such glasses soften or crystallise below 600 K.", "at_300_k_w_per_m_k": 0.13, "along_x_y_and_z_at_300_k_w_per_m_k": [0.137, 0.099, 0.155], "by_temperature_w_per_m_k": {"100 K": 0.115, "150 K": 0.123, "200 K": 0.127, "250 K": 0.129, "300 K": 0.13, "400 K": 0.132, "500 K": 0.132, "600 K": 0.133}}, "dielectric_response": {"method": "Perturbation theory in r²SCAN+rVV10 by our DFT code, on one shifted k-point, with the ions' part from the harmonic modes at Γ. One soft mode can dominate that part in a cell.", "known_error": "These weren't checked against measurements, and defect levels in a quenched cell's gap can inflate them. In 99 chalcogenide cells the electronic constant was a median 6% above that of a method in VASP, and the static one 9%. In this cell, the program warned that the k-points may be too few for this response.", "electronic_dielectric_constant": 9.8, "static_dielectric_constant": 17.9, "mean_born_charges_e": {"Ge": 2.96, "S": -1.62, "Te": 0.15}}, "notes_on_the_results": {"caution": ["Some or all of this glass's cells have partly unmixed, into domains about as wide as a cell. So the values can depend on the cell's size, and needn't be a uniform glass's. "]}, "run_times": ["r²SCAN+rVV10 relaxation, perturbation theory with a field and Allen–Feldman sums in our DFT code (100 atoms): 1,159 s on 16 vCPUs (AMD EPYC)."]}